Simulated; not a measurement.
{"formula": "LiBa2B5O10", "space_group": "P2_1/m", "property": "infrared spectrum", "method": {"name": "r²SCAN, from the harmonic vibrations at Γ and the Born charges", "program": "dft", "known_error": "In our tests of r²SCAN on 200 measured infrared and Raman lines of 41 crystals, half of the frequencies were within 1.6% and nine in ten within 7%, soft ones worst, but no intensity was compared with a measurement."}, "notes": ["By symmetry, the optical modes are 29Ag + 25Bg, seen in Raman spectra alone; and 24Au + 27Bu, seen in infrared spectra alone.", "Only a few kinds of bond are examined in naming a mode's motion, so it may also stretch others.", "The lines are at their harmonic, transverse frequencies. Stability away from Γ wasn't calculated. Intensities are areas, averaged over directions and for a mole of the formula as it's written. A relative one has the largest as 100, and is null where symmetry forbids the line. Brackets give the direction of the field that is absorbed. Only the main shares of the kinetic energy are given.", "The remaining notes are on the crystal's structure and ground state.", "The gap in r²SCAN is typically 20 to 30% too narrow, by our tests."], "caution": "Some of these results are doubtful; see the notes after them.", "values": {"infrared_active_lines": 51, "strongest_line_cm-1": 925, "its_intensity_km_per_mol": 1926, "total_intensity_km_per_mol": 14272, "highest_polar_longitudinal_frequency_cm-1": 1499, "lines": [{"frequency_cm-1": 48, "symmetry": "Au (∥ b)", "relative_intensity": 0, "raman_active": false, "kinetic_energy": "Ba 75%, O 21%"}, {"frequency_cm-1": 64, "symmetry": "Au (∥ b)", "relative_intensity": 0, "raman_active": false, "kinetic_energy": "Ba 92%"}, {"frequency_cm-1": 71, "symmetry": "Ag", "relative_intensity": null, "raman_active": true, "kinetic_energy": "Ba 56%, O 32%"}, {"frequency_cm-1": 75, "symmetry": "Ag", "relative_intensity": null, "raman_active": true, "kinetic_energy": "Ba 53%, O 33%"}, {"frequency_cm-1": 79, "symmetry": "Bg", "relative_intensity": null, "raman_active": true, "kinetic_energy": "Ba 90%"}, {"frequency_cm-1": 84, "symmetry": "Bu (⊥ b)", "relative_intensity": 2, "raman_active": false, "kinetic_energy": "Ba 67%, O 27%"}, {"frequency_cm-1": 86, "symmetry": "Bg", "relative_intensity": null, "raman_active": true, "kinetic_energy": "Ba 89%"}, {"frequency_cm-1": 92, "symmetry": "Bg", "relative_intensity": null, "raman_active": true, "kinetic_energy": "Ba 77%, O 19%"}, {"frequency_cm-1": 93, "symmetry": "Ag", "relative_intensity": null, "raman_active": true, "kinetic_energy": "Ba 53%, O 36%"}, {"frequency_cm-1": 102, "symmetry": "Ag", "relative_intensity": null, "raman_active": true, "kinetic_energy": "Ba 74%, O 20%"}, {"frequency_cm-1": 108, "symmetry": "Bu (⊥ b)", "relative_intensity": 7, "raman_active": false, "kinetic_energy": "Ba 49%, O 39%"}, {"frequency_cm-1": 121, "symmetry": "Au (∥ b)", "relative_intensity": 11, "raman_active": false, "kinetic_energy": "O 47%, Ba 39%"}, {"frequency_cm-1": 126, "symmetry": "Bg", "relative_intensity": null, "raman_active": true, "kinetic_energy": "O 68%, B 22%"}, {"frequency_cm-1": 129, "symmetry": "Ag", "relative_intensity": null, "raman_active": true, "kinetic_energy": "O 46%, Ba 42%"}, {"frequency_cm-1": 131, "symmetry": "Bu (⊥ b)", "relative_intensity": 11, "raman_active": false, "kinetic_energy": "Ba 48%, O 40%"}, {"frequency_cm-1": 131, "symmetry": "Au (∥ b)", "relative_intensity": 1, "raman_active": false, "kinetic_energy": "O 79%"}, {"frequency_cm-1": 135, "symmetry": "Bg", "relative_intensity": null, "raman_active": true, "kinetic_energy": "O 74%, Ba 16%"}, {"frequency_cm-1": 148, "symmetry": "Ag", "relative_intensity": null, "raman_active": true, "kinetic_energy": "O 75%"}, {"frequency_cm-1": 154, "symmetry": "Bu (⊥ b)", "relative_intensity": 0, "raman_active": false, "kinetic_energy": "O 81%"}, {"frequency_cm-1": 157, "symmetry": "Au (∥ b)", "relative_intensity": 0, "raman_active": false, "kinetic_energy": "O 71%, Ba 15%"}, {"frequency_cm-1": 164, "symmetry": "Bg", "relative_intensity": null, "raman_active": true, "kinetic_energy": "O 72%"}, {"frequency_cm-1": 188, "symmetry": "Bu (⊥ b)", "relative_intensity": 3, "raman_active": false, "kinetic_energy": "O 88%"}, {"frequency_cm-1": 189, "symmetry": "Bg", "relative_intensity": null, "raman_active": true, "kinetic_energy": "O 87%"}, {"frequency_cm-1": 191, "symmetry": "Ag", "relative_intensity": null, "raman_active": true, "kinetic_energy": "O 91%"}, {"frequency_cm-1": 196, "symmetry": "Au (∥ b)", "relative_intensity": 0, "raman_active": false, "kinetic_energy": "O 82%"}, {"frequency_cm-1": 213, "symmetry": "Ag", "relative_intensity": null, "raman_active": true, "kinetic_energy": "O 88%"}, {"frequency_cm-1": 219, "symmetry": "Bg", "relative_intensity": null, "raman_active": true, "kinetic_energy": "O 85%"}, {"frequency_cm-1": 239, "symmetry": "Bu (⊥ b)", "relative_intensity": 4, "raman_active": false, "kinetic_energy": "O 86%"}, {"frequency_cm-1": 254, "symmetry": "Au (∥ b)", "relative_intensity": 2, "raman_active": false, "kinetic_energy": "O 88%"}, {"frequency_cm-1": 267, "symmetry": "Ag", "relative_intensity": null, "raman_active": true, "kinetic_energy": "O 80%, B 17%"}, {"frequency_cm-1": 284, "symmetry": "Bu (⊥ b)", "relative_intensity": 2, "raman_active": false, "kinetic_energy": "O 72%, B 18%"}, {"frequency_cm-1": 294, "symmetry": "Au (∥ b)", "relative_intensity": 0, "raman_active": false, "kinetic_energy": "O 87%"}, {"frequency_cm-1": 299, "symmetry": "Bg", "relative_intensity": null, "raman_active": true, "kinetic_energy": "O 89%"}, {"frequency_cm-1": 313, "symmetry": "Ag", "relative_intensity": null, "raman_active": true, "kinetic_energy": "O 94%"}, {"frequency_cm-1": 316, "symmetry": "Bu (⊥ b)", "relative_intensity": 6, "raman_active": false, "kinetic_energy": "O 94%"}, {"frequency_cm-1": 319, "symmetry": "Au (∥ b)", "relative_intensity": 0, "raman_active": false, "kinetic_energy": "O 85%"}, {"frequency_cm-1": 322, "symmetry": "Bg", "relative_intensity": null, "raman_active": true, "kinetic_energy": "O 85%"}, {"frequency_cm-1": 384, "symmetry": "Au (∥ b)", "relative_intensity": 2, "raman_active": false, "kinetic_energy": "O 92%"}, {"frequency_cm-1": 385, "symmetry": "Bg", "relative_intensity": null, "raman_active": true, "kinetic_energy": "O 93%"}, {"frequency_cm-1": 389, "symmetry": "Ag", "relative_intensity": null, "raman_active": true, "kinetic_energy": "O 69%, Li 19%"}, {"frequency_cm-1": 392, "symmetry": "Bu (⊥ b)", "relative_intensity": 5, "raman_active": false, "kinetic_energy": "O 69%, Li 20%"}, {"frequency_cm-1": 411, "symmetry": "Bu (⊥ b)", "relative_intensity": 2, "raman_active": false, "kinetic_energy": "O 77%, Li 16%"}, {"frequency_cm-1": 413, "symmetry": "Ag", "relative_intensity": null, "raman_active": true, "kinetic_energy": "O 81%"}, {"frequency_cm-1": 434, "symmetry": "Ag", "relative_intensity": null, "raman_active": true, "kinetic_energy": "Li 50%, O 40%"}, {"frequency_cm-1": 436, "symmetry": "Bu (⊥ b)", "relative_intensity": 5, "raman_active": false, "kinetic_energy": "O 45%, Li 44%"}, {"frequency_cm-1": 468, "symmetry": "Au (∥ b)", "relative_intensity": 7, "raman_active": false, "kinetic_energy": "Li 52%, O 46%"}, {"frequency_cm-1": 476, "symmetry": "Bg", "relative_intensity": null, "raman_active": true, "kinetic_energy": "O 76%, Li 20%"}, {"frequency_cm-1": 478, "symmetry": "Ag", "relative_intensity": null, "raman_active": true, "kinetic_energy": "O 74%, Li 20%"}, {"frequency_cm-1": 481, "symmetry": "Bu (⊥ b)", "relative_intensity": 3, "raman_active": false, "kinetic_energy": "O 76%, Li 20%"}, {"frequency_cm-1": 485, "symmetry": "Bg", "relative_intensity": null, "raman_active": true, "kinetic_energy": "Li 55%, O 35%"}, {"frequency_cm-1": 485, "symmetry": "Au (∥ b)", "relative_intensity": 2, "raman_active": false, "kinetic_energy": "O 64%, Li 27%"}, {"frequency_cm-1": 520, "symmetry": "Bu (⊥ b)", "relative_intensity": 4, "raman_active": false, "kinetic_energy": "O 48%, Li 46%"}, {"frequency_cm-1": 520, "symmetry": "Ag", "relative_intensity": null, "raman_active": true, "kinetic_energy": "O 48%, Li 47%"}, {"frequency_cm-1": 564, "symmetry": "Bu (⊥ b)", "relative_intensity": 6, "raman_active": false, "kinetic_energy": "O 49%, Li 35%, B 16%"}, {"frequency_cm-1": 565, "symmetry": "Ag", "relative_intensity": null, "raman_active": true, "kinetic_energy": "O 51%, Li 33%, B 16%"}, {"frequency_cm-1": 574, "symmetry": "Bg", "relative_intensity": null, "raman_active": true, "kinetic_energy": "O 62%, B 38%"}, {"frequency_cm-1": 577, "symmetry": "Au (∥ b)", "relative_intensity": 0, "raman_active": false, "kinetic_energy": "O 62%, B 38%"}, {"frequency_cm-1": 619, "symmetry": "Bg", "relative_intensity": null, "raman_active": true, "kinetic_energy": "O 67%, B 25%"}, {"frequency_cm-1": 623, "symmetry": "Au (∥ b)", "relative_intensity": 0, "raman_active": false, "kinetic_energy": "O 67%, B 26%"}, {"frequency_cm-1": 639, "symmetry": "Ag", "relative_intensity": null, "raman_active": true, "kinetic_energy": "O 76%, B 23%"}, {"frequency_cm-1": 642, "symmetry": "Bu (⊥ b)", "relative_intensity": 8, "raman_active": false, "kinetic_energy": "O 75%, B 24%"}, {"frequency_cm-1": 684, "symmetry": "Au (∥ b)", "relative_intensity": 2, "raman_active": false, "kinetic_energy": "B 62%, O 38%"}, {"frequency_cm-1": 697, "symmetry": "Bg", "relative_intensity": null, "raman_active": true, "kinetic_energy": "B 57%, O 42%"}, {"frequency_cm-1": 702, "symmetry": "Bu (⊥ b)", "relative_intensity": 3, "raman_active": false, "kinetic_energy": "B 50%, O 49%"}, {"frequency_cm-1": 702, "symmetry": "Ag", "relative_intensity": null, "raman_active": true, "kinetic_energy": "O 51%, B 49%"}, {"frequency_cm-1": 711, "symmetry": "Ag", "relative_intensity": null, "raman_active": true, "kinetic_energy": "O 83%"}, {"frequency_cm-1": 713, "symmetry": "Bu (⊥ b)", "relative_intensity": 10, "raman_active": false, "kinetic_energy": "O 81%, B 16%"}, {"frequency_cm-1": 733, "symmetry": "Au (∥ b)", "relative_intensity": 1, "raman_active": false, "kinetic_energy": "O 83%, B 15%"}, {"frequency_cm-1": 735, "symmetry": "Bg", "relative_intensity": null, "raman_active": true, "kinetic_energy": "O 83%, B 15%"}, {"frequency_cm-1": 742, "symmetry": "Bu (⊥ b)", "relative_intensity": 1, "raman_active": false, "kinetic_energy": "B 70%, O 29%"}, {"frequency_cm-1": 748, "symmetry": "Ag", "relative_intensity": null, "raman_active": true, "kinetic_energy": "B 64%, O 36%"}, {"frequency_cm-1": 761, "symmetry": "Bu (⊥ b)", "relative_intensity": 1, "raman_active": false, "kinetic_energy": "O 70%, B 29%"}, {"frequency_cm-1": 767, "symmetry": "Ag", "relative_intensity": null, "raman_active": true, "kinetic_energy": "O 58%, B 42%"}, {"frequency_cm-1": 779, "symmetry": "Au (∥ b)", "relative_intensity": 22, "raman_active": false, "kinetic_energy": "O 61%, B 39%"}, {"frequency_cm-1": 799, "symmetry": "Bg", "relative_intensity": null, "raman_active": true, "kinetic_energy": "O 63%, B 37%"}, {"frequency_cm-1": 892, "symmetry": "Au (∥ b)", "relative_intensity": 4, "raman_active": false, "kinetic_energy": "B 68%, O 32%", "motion": "stretches B–O"}, {"frequency_cm-1": 892, "symmetry": "Bg", "relative_intensity": null, "raman_active": true, "kinetic_energy": "B 67%, O 33%", "motion": "stretches B–O"}, {"frequency_cm-1": 895, "symmetry": "Ag", "relative_intensity": null, "raman_active": true, "kinetic_energy": "O 50%, B 49%", "motion": "stretches B–O"}, {"frequency_cm-1": 896, "symmetry": "Bu (⊥ b)", "relative_intensity": 60, "raman_active": false, "kinetic_energy": "O 52%, B 48%", "motion": "stretches B–O"}, {"frequency_cm-1": 924, "symmetry": "Ag", "relative_intensity": null, "raman_active": true, "kinetic_energy": "B 61%, O 38%", "motion": "stretches B–O"}, {"frequency_cm-1": 925, "symmetry": "Bu (⊥ b)", "relative_intensity": 100, "raman_active": false, "kinetic_energy": "B 61%, O 38%", "motion": "stretches B–O"}, {"frequency_cm-1": 929, "symmetry": "Bg", "relative_intensity": null, "raman_active": true, "kinetic_energy": "B 60%, O 40%", "motion": "stretches B–O"}, {"frequency_cm-1": 930, "symmetry": "Au (∥ b)", "relative_intensity": 0, "raman_active": false, "kinetic_energy": "B 60%, O 40%", "motion": "stretches B–O"}, {"frequency_cm-1": 973, "symmetry": "Bu (⊥ b)", "relative_intensity": 7, "raman_active": false, "kinetic_energy": "O 74%, B 26%", "motion": "stretches B–O"}, {"frequency_cm-1": 974, "symmetry": "Ag", "relative_intensity": null, "raman_active": true, "kinetic_energy": "O 73%, B 27%", "motion": "stretches B–O"}, {"frequency_cm-1": 979, "symmetry": "Au (∥ b)", "relative_intensity": 63, "raman_active": false, "kinetic_energy": "O 53%, B 46%", "motion": "stretches B–O"}, {"frequency_cm-1": 999, "symmetry": "Bg", "relative_intensity": null, "raman_active": true, "kinetic_energy": "O 83%, B 17%", "motion": "stretches B–O"}, {"frequency_cm-1": 1016, "symmetry": "Au (∥ b)", "relative_intensity": 24, "raman_active": false, "kinetic_energy": "O 81%, B 18%", "motion": "stretches B–O"}, {"frequency_cm-1": 1050, "symmetry": "Bg", "relative_intensity": null, "raman_active": true, "kinetic_energy": "B 56%, O 43%", "motion": "stretches B–O"}, {"frequency_cm-1": 1059, "symmetry": "Ag", "relative_intensity": null, "raman_active": true, "kinetic_energy": "O 58%, B 42%", "motion": "stretches B–O"}, {"frequency_cm-1": 1064, "symmetry": "Bu (⊥ b)", "relative_intensity": 46, "raman_active": false, "kinetic_energy": "O 57%, B 42%", "motion": "stretches B–O"}, {"frequency_cm-1": 1087, "symmetry": "Bu (⊥ b)", "relative_intensity": 6, "raman_active": false, "kinetic_energy": "B 63%, O 36%", "motion": "stretches B–O"}, {"frequency_cm-1": 1087, "symmetry": "Ag", "relative_intensity": null, "raman_active": true, "kinetic_energy": "B 63%, O 37%", "motion": "stretches B–O"}, {"frequency_cm-1": 1190, "symmetry": "Au (∥ b)", "relative_intensity": 9, "raman_active": false, "kinetic_energy": "B 77%, O 23%", "motion": "stretches B–O"}, {"frequency_cm-1": 1196, "symmetry": "Bg", "relative_intensity": null, "raman_active": true, "kinetic_energy": "B 75%, O 25%", "motion": "stretches B–O"}, {"frequency_cm-1": 1210, "symmetry": "Bu (⊥ b)", "relative_intensity": 72, "raman_active": false, "kinetic_energy": "B 75%, O 25%", "motion": "stretches B–O"}, {"frequency_cm-1": 1211, "symmetry": "Ag", "relative_intensity": null, "raman_active": true, "kinetic_energy": "B 73%, O 27%", "motion": "stretches B–O"}, {"frequency_cm-1": 1268, "symmetry": "Au (∥ b)", "relative_intensity": 83, "raman_active": false, "kinetic_energy": "B 72%, O 28%", "motion": "stretches B–O"}, {"frequency_cm-1": 1324, "symmetry": "Bg", "relative_intensity": null, "raman_active": true, "kinetic_energy": "B 68%, O 32%", "motion": "stretches B–O"}, {"frequency_cm-1": 1406, "symmetry": "Ag", "relative_intensity": null, "raman_active": true, "kinetic_energy": "B 73%, O 27%", "motion": "stretches B–O"}, {"frequency_cm-1": 1407, "symmetry": "Bu (⊥ b)", "relative_intensity": 54, "raman_active": false, "kinetic_energy": "B 72%, O 28%", "motion": "stretches B–O"}, {"frequency_cm-1": 1413, "symmetry": "Au (∥ b)", "relative_intensity": 34, "raman_active": false, "kinetic_energy": "B 71%, O 28%", "motion": "stretches B–O"}, {"frequency_cm-1": 1414, "symmetry": "Bg", "relative_intensity": null, "raman_active": true, "kinetic_energy": "B 72%, O 28%", "motion": "stretches B–O"}, {"frequency_cm-1": 1423, "symmetry": "Ag", "relative_intensity": null, "raman_active": true, "kinetic_energy": "B 71%, O 29%", "motion": "stretches B–O"}, {"frequency_cm-1": 1455, "symmetry": "Bu (⊥ b)", "relative_intensity": 39, "raman_active": false, "kinetic_energy": "B 71%, O 29%", "motion": "stretches B–O"}]}, "structure": {"cell": {"a": 4.416, "b": 14.581, "c": 6.719, "beta": 104.31}, "sites": [["Li", "2e", 0.0125, 0.25, 0.0229], ["Ba", "4f", 0.3338, 0.5885, 0.6966], ["B", "2e", 0.2334, 0.25, 0.4974], ["B", "4f", 0.0484, 0.5796, 0.1779], ["B", "4f", 0.44, 0.1637, 0.8239], ["O", "2e", 0.0529, 0.25, 0.3053], ["O", "2e", 0.3775, 0.25, 0.9167], ["O", "4f", 0.1715, 0.5131, 0.3096], ["O", "4f", 0.2201, 0.6454, 0.1052], ["O", "4f", 0.2779, 0.0868, 0.8973], ["O", "4f", 0.3319, 0.1678, 0.5974]], "relaxed_in": "r²SCAN", "starting_structure": "a calculated one from the Materials Project"}, "ground_state": {"method": "r²SCAN", "program": "dft", "energy_above_hull_meV_per_atom": 0, "magnetic_order": "none"}, "notes_on_the_results": {"notes": ["The second strongest line, at 1268 cm⁻¹, is 83% as strong as the strongest, so a small error could make them change places.", "The Born charges, as means over directions and each element's atoms, are 1.05 for Li, 2.68 for Ba, 2.19 for B and −1.73 for O. A line's dipole needn't follow from the mean Born charges, since their principal values run from 0.42 to 2.81 for B and from −2.68 to −1.00 for O."]}, "run_times": {"this_property": ["r²SCAN DFPT Γ-point phonons, permittivity and Born charges with their ground state (36 atoms, 24 k-points, further k-points of its own for the field's response): 83 s on 16 vCPUs (AMD EPYC)."]}}